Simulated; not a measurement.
{"formula": "C20H16Br2CuN8S2", "space_group": "P-1", "property": "magnetic ground state among collinear orders", "method": {"name": "r²SCAN+rVV10", "program": "dft", "known_error": "On insulators without a U in our tests, it told rightly whether a magnet has a net moment or is an antiferromagnet in 124 of 135, missed measured ordered moments by 0.4 μB on average, and gave an order to 9 of 22 that really have none. Its competing phases and elements may have used any of our builds. Put on one zero, their energies agreed within 0.13 meV per atom in nine of ten, but about one magnetic run in fifty ended in another state."}, "notes": ["The moments are spins alone, and a site's is that within a sphere whose radius is about 0.4 of its atom's shortest bond.", "A label such as N1 counts that element's sites, in the structure's order.", "r²SCAN binds monovalent Cu in halides too weakly against divalent Cu and the metal, by 0.3 to 0.5 eV for each Cu atom in our tests against measurement. So it makes the real CuCl, CuBr and CuI unstable, and halides with less Cu too stable.", "Without a U, the gap in r²SCAN+rVV10 of a compound with moments on an open d shell can be several times too narrow."], "caution": "Some of these results are doubtful; see the notes after them.", "values": {"magnetic_order": "ferromagnetic", "kind_of_order_is_decided_in_this_method": false, "net_moment_μB_per_formula_unit": 1.0, "magnetisation_T": 0.021, "site_moments_μB": {"Cu": 0.56, "N1": 0.05, "Br": 0.1}, "list_of_orders": [{"order": "spins opposed in all of the Cu–Cu pairs at 6.63 Å, none at 8.34 Å and none at 11.25 Å", "energy_meV_per_magnetic_atom": -0.2}, {"order": "spins opposed in all of the Cu–Cu pairs at 6.63 Å, none at 8.34 Å and all at 11.25 Å", "energy_meV_per_magnetic_atom": -0.2}, {"order": "spins opposed in none of the Cu–Cu pairs at 6.63 Å, all at 8.34 Å and none at 11.25 Å", "energy_meV_per_magnetic_atom": -0.2}, {"order": "spins opposed in none of the Cu–Cu pairs at 6.63 Å, all at 8.34 Å and all at 11.25 Å", "energy_meV_per_magnetic_atom": -0.2}, {"order": "parallel spins", "energy_meV_per_magnetic_atom": 0}]}, "structure": {"cell": {"a": 6.627, "b": 8.34, "c": 11.255, "alpha": 98.4, "beta": 105.22, "gamma": 108.41}, "sites": [["Cu", "1a", 0, 0, 0], ["C", "2i", 0.0242, 0.8028, 0.2008], ["C", "2i", 0.0183, 0.4481, 0.7123], ["C", "2i", 0.0706, 0.6253, 0.692], ["C", "2i", 0.1953, 0.0112, 0.3771], ["C", "2i", 0.2972, 0.1062, 0.51], ["C", "2i", 0.3208, 0.0201, 0.6078], ["C", "2i", 0.373, 0.2887, 0.5405], ["C", "2i", 0.4166, 0.1154, 0.7339], ["C", "2i", 0.4687, 0.383, 0.6666], ["C", "2i", 0.4901, 0.2968, 0.7636], ["N", "2i", 0.066, 0.9537, 0.1695], ["N", "2i", 0.0815, 0.6922, 0.38], ["N", "2i", 0.1041, 0.8331, 0.3295], ["N", "2i", 0.1728, 0.0831, 0.2799], ["H", "2i", 0.0239, 0.3078, 0.2682], ["H", "2i", 0.0263, 0.617, 0.5904], ["H", "2i", 0.2501, 0.7029, 0.7391], ["H", "2i", 0.2651, 0.8794, 0.5844], ["H", "2i", 0.3547, 0.3544, 0.4645], ["H", "2i", 0.4339, 0.0485, 0.8096], ["H", "2i", 0.4387, 0.6289, 0.138], ["H", "2i", 0.4738, 0.4755, 0.309], ["S", "2i", 0.0975, 0.4171, 0.867], ["Br", "2i", 0.366, 0.2284, 0.0636]], "relaxed_in": "r²SCAN+rVV10", "starting_structure": "a measured one from the Crystallography Open Database"}, "ground_state": {"method": "r²SCAN+rVV10", "program": "dft", "energy_above_hull_meV_per_atom": 296}, "notes_on_the_results": {"notes": ["By their coarse meshes of k-points, the list's energies can be several meV off.", "The lowest orders that were compared lie within 1 meV per magnetic atom of each other, so in this method the crystal would order only below about 10 K, if at all, unless other pairs of spins couple more strongly.", "Its volume ends 5% smaller than in the measured structure from which it began. The calculation leaves out thermal and zero-point expansion.", "The magnetic order is undecided, since the lowest states are too close to rank with confidence. One of them has opposed spins and no net moment, and the values are for another.", "No state is clearly lower than this one, of those found from nine collinear starts. The list's distances and energies, per Cu, are from rougher runs with fewer k-points, on the structure relaxed from parallel spins. With the full k-points, and relaxed only where that promised a gain, the best other state lies 0.2 meV per Cu lower. That is so slight that parallel spins are shown by convention. The gap depends on the order: in r²SCAN+rVV10 and on the same k-points, another state, with opposed spins and no net moment, has a gap that is 0.06 eV wider. The list leaves out further states, from 0.0 up."]}}